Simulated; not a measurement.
{"formula": "Pb2(BO3)Br", "space_group": "P321", "property": "piezoelectric response", "method": {"name": "r²SCAN, from the Berry phases and stresses of strained cells, the Born charges and the vibrations at Γ, at 0 K", "program": "dft", "known_error": "In our tests of r²SCAN on three crystals like wurtzite, d₃₃ was 2 to 20% from the measured one, and a soft crystal's coefficients, or those whose electrons' and atoms' parts largely cancel, can be much further off."}, "notes": ["The coefficients are the independent ones of one domain, in Voigt's notation, with x along a and y in the plane of a and b. e is for a held strain, and d for a free crystal.", "The values leave out spin–orbit coupling.", "The remaining notes are on the crystal's structure and ground state.", "The gap in r²SCAN is typically 20 to 30% too narrow, by our tests.", "With spin–orbit coupling a gap in r²SCAN is usually too narrow, so it needn't be nearer the real one than the gap without."], "caution": "Some of these results are doubtful; see the notes after them.", "structure": {"cell": {"a": 4.99, "c": 6.79}, "sites": [["Pb", "2d", "1/3", "2/3", 0.21], ["B", "1a", 0, 0, 0], ["O", "3e", 0.7238, 0, 0], ["Br", "1b", 0, 0, 0.5]], "relaxed_in": "r²SCAN", "starting_structure": "a calculated one from the Open Quantum Materials Database"}, "values": {"largest_longitudinal_e_C_per_m2": 0.04, "largest_longitudinal_d_pC_per_N": 1.4, "largest_shear_d_pC_per_N": 8.0, "size_of_hydrostatic_d_pC_per_N": 0.0, "largest_longitudinal_g_mV_m_per_N": 14.3, "largest_thickness_coupling_k2_percent": 0.0, "largest_shear_thickness_coupling_k2_percent": 0.4, "largest_clamped_film_e31f_C_per_m2": 0.15, "largest_harvesting_figure_GPa": 0.2, "e_C_per_m2": {"e11": 0.04, "e14": -0.1}, "d_pC_per_N": {"d11": 1.4, "d14": -7.8}, "elastic_constants_GPa": {"C11": 71.5, "C12": 41.9, "C13": 15.5, "C33": 37.3, "C44": 13.2, "C14": -0.1}}, "ground_state": {"method": "r²SCAN", "program": "dft", "energy_above_hull_meV_per_atom": 0, "magnetic_order": "none"}, "notes_on_the_results": {"notes": ["The longitudinal e is largest in size along a, at +0.04 C/m². Of that, +0.40 comes from the electrons with the atoms held, and −0.36 from the atoms' shifts, to which the vibration at 1216 cm⁻¹ (75% B and 25% O, by kinetic energy) gives −0.22.", "A plate's most nearly longitudinal thickness vibration has a coupling k² of under 0.1%, however the plate is cut. A shear thickness vibration's k² is up to 0.4%, with the normal along (x, y, z) = (0.00, −0.85, 0.53).", "In a film that its substrate holds in the plane, the transverse coefficient e₃₁,f, which is the charge on its faces for a stretch in the plane, is up to 0.15 C/m² in size, with the film's normal along a. The harvesting figure e₃₁,f²/ε is up to 0.2 GPa, with the normal along a, where the film's relative permittivity is 10.9.", "In size, the largest longitudinal d is 1.4 pC/N, along a. The largest voltage coefficient g of a plate with electrodes on its faces, which is d over the free crystal's permittivity, both along its normal, is 14.3 mV m/N, along a. The largest shear coefficient of any cut is 8.0 pC/N in size, with the field along (x, y, z) = (0.00, 0.99, 0.17), and the shear in the plane normal to the field. The crystal isn't polar, so an equal pressure on all sides gives no polarisation.", "The electrons' and the atoms' parts largely cancel, so e and the figures that follow from it are rough."]}, "run_times": {"this_property": ["r²SCAN DFPT Γ-point phonons, permittivity and Born charges with their ground state (7 atoms, 100 k-points, 144-point k-mesh for the field's response in a reduced basis): 2.4 min on 16 vCPUs (AMD EPYC).", "r²SCAN single point with Berry-phase polarisation, 5 runs (7 atoms, 100 k-points): 13 to 22 s each on 4 vCPUs, summing to 97 s.", "Together these used 44 vCPU-minutes."]}}